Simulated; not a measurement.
{"material": "amorphous Co₅₇Ni₂₇Y₁₆", "nominal_atomic_percent": {"Co": 57.0, "Ni": 27.0, "Y": 16.0}, "how_its_cells_were_made": "The learned potential PET-OMat-S 1.0 cooled 4 melts of about 100 atoms (starting temperature 1700 to 2000 K) at 13 to 16 K/ps, with its pressure corrected to DFT's, to 45% of their starting temperature, and then to 300 K in a few ps. VASP, in r²SCAN at one k-point, with collinear spin from a ferromagnetic start, then relaxed each glass's atoms and volume at 0 K. So fast a quench leaves more disorder than a real glass has, and the composition may really crystallise or unmix.", "cell": "Number 1 of 4. One cell's values scatter about the glass's.", "atoms_in_the_cell": {"Co": 56, "Ni": 27, "Y": 16}, "structure": {"method": "A learned potential's quench, relaxed in r²SCAN by VASP.", "cubic_cell_side_angstrom": 11.047, "positions_angstrom": {"Co": [[1.46, 3.18, 6.02], [10.51, 5.58, 9.19], [2.71, 0.65, 8.93], [1.77, 10.35, 2.23], [2.39, 6.38, 0.81], [0.19, 3.38, 10.39], [5.76, 3.06, 10.89], [4.5, 3.09, 8.82], [7.86, 6.46, 8.4], [1.3, 5.49, 2.73], [3.91, 5.62, 8.43], [6.07, 1.15, 1.39], [4.69, 6.93, 0.34], [10.93, 5.57, 0.49], [4.0, 4.65, 10.8], [5.89, 5.38, 9.54], [1.9, 4.03, 1.01], [10.9, 3.57, 7.99], [0.73, 7.42, 10.05], [2.29, 8.34, 5.85], [6.17, 4.38, 7.46], [2.04, 3.2, 8.4], [5.38, 2.46, 6.48], [3.21, 1.73, 6.98], [5.79, 6.73, 7.07], [5.34, 1.65, 3.51], [1.82, 5.08, 9.88], [8.31, 0.05, 7.96], [4.37, 0.48, 5.26], [1.71, 9.02, 8.22], [2.91, 10.11, 4.24], [3.63, 2.81, 4.81], [8.32, 8.62, 1.41], [3.64, 4.13, 6.75], [2.87, 1.25, 3.11], [8.33, 7.56, 3.52], [3.01, 7.33, 9.76], [9.37, 7.21, 10.4], [3.85, 6.66, 5.86], [1.14, 1.8, 1.41], [7.53, 5.65, 5.79], [8.92, 9.88, 3.37], [10.74, 3.78, 1.95], [2.81, 10.42, 6.75], [3.78, 8.1, 7.69], [0.09, 4.53, 4.81], [2.67, 2.56, 10.47], [4.7, 1.09, 10.29], [6.63, 3.2, 4.62], [3.95, 2.12, 1.31], [5.5, 7.72, 9.18], [10.05, 5.84, 3.09], [5.29, 4.95, 5.29], [7.12, 7.11, 10.73], [2.9, 8.84, 0.73], [1.76, 3.25, 3.38]], "Ni": [[0.69, 1.08, 10.2], [7.51, 1.24, 10.55], [9.03, 10.98, 5.64], [9.52, 1.8, 9.22], [1.88, 0.99, 5.18], [7.05, 5.41, 3.39], [7.85, 1.05, 3.85], [8.2, 0.18, 1.59], [6.69, 2.18, 8.62], [2.6, 5.05, 4.73], [7.69, 8.85, 8.98], [9.74, 6.78, 5.26], [3.67, 9.67, 9.65], [8.54, 6.14, 1.4], [1.23, 9.8, 10.29], [0.94, 6.87, 4.56], [5.94, 7.17, 4.51], [10.58, 10.85, 1.86], [6.38, 7.25, 2.04], [2.72, 0.24, 0.25], [9.56, 5.31, 7.04], [6.71, 0.65, 5.81], [9.84, 1.81, 0.62], [4.67, 9.01, 5.66], [8.89, 4.28, 4.42], [6.39, 5.16, 0.84], [4.15, 10.67, 2.05]], "Y": [[7.56, 8.7, 6.16], [0.24, 0.65, 7.46], [8.53, 2.7, 6.6], [5.98, 9.7, 0.16], [5.49, 10.73, 7.96], [3.47, 7.69, 3.17], [0.11, 8.07, 1.71], [0.15, 9.49, 4.74], [8.39, 4.16, 9.99], [10.54, 1.69, 3.86], [6.2, 9.89, 3.48], [4.43, 4.49, 2.61], [7.88, 3.12, 2.06], [1.39, 5.98, 7.17], [9.55, 10.24, 10.42], [10.16, 8.2, 7.8]]}}, "density": {"method": "The volume that VASP's r²SCAN gave after the learned potential's quench.", "known_error": "Against 31 measured amorphous metals it was 3% high on average, and its root-mean-square error in a change was 9%.", "g_per_cm3": 7.77}}